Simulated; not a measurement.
{"formula": "TiSb2", "space_group": "C2/m", "property": "orbital make-up of the electronic states", "method": {"name": "r²SCAN, with Löwdin's projections of the states", "program": "our DFT code", "known_error": "In our tests on 61 crystals, our DFT code and VASP agreed within 0.05 eV on a centre and 1 point on a share nine times in ten, but another choice of orbitals often changes a share by 10 to 60% of itself, and typically moves a centre by 0.1 eV, or by 0.3 for an early metal's d and 0.7 for a metal's p."}, "notes": ["Our DFT code projects the states on free atoms' orbitals, made orthogonal by Löwdin's method, and our own script averages over energy, so counts and shares are approximate.", "A shell's centre is the mean energy of the middle 80% of its filled states, over all its element's atoms, and its marks are the means around their 10% and 90% points. Its count includes its share of the bonds, so a formally empty shell has one too.", "Energies are from the Fermi level, and states are counted down to −17 eV. A shell may have gaps between its marks, so its centre is a mean and needn't be a level. Weight in a distant band can pull a mark far out, and the centre too.", "Densities of states are of both spins, and are converged to about 5%, except beside narrow peaks and in dips. Those at the Fermi level are averaged over about 0.1 eV, so beside a steep edge they take in its tail.", "The rest of the states lies in shells that aren't named, such as most elements' outer s, or in no orbital, as between the atoms. Most metals' empty p shells aren't projected on, so their neighbours' counts and shares take in part of that weight.", "These states are calculated without spin–orbit coupling, which would split Sb 5p."], "values": {"filled_shells": {"Ti 3d": {"electrons_per_atom": 3.0, "centre_eV": -1.33, "lower_mark_eV": -4.9, "upper_mark_eV": -0.2}, "Sb 5s": {"electrons_per_atom": 1.7, "centre_eV": -9.1, "lower_mark_eV": -11.4, "upper_mark_eV": -4.5}, "Sb 5p": {"electrons_per_atom": 3.4, "centre_eV": -2.81, "lower_mark_eV": -6.7, "upper_mark_eV": -0.7}}, "states_at_the_fermi_level_per_eV_per_atom": 0.73, "mean_states_per_eV_per_atom_in_ranges_from_the_fermi_level": {"−1.5 to 0 eV": 0.89, "−0.3 to 0 eV": 0.84, "0 to 0.3 eV": 0.61, "0 to 1.5 eV": 0.52}, "shares_at_the_fermi_level_percent": {"Ti 3d": 63, "Sb 5p": 32, "Sb 5s": 1, "the rest": 4}, "states_at_the_fermi_level_per_eV_per_atom_of_its_element": {"Ti 3d": 1.38, "Sb 5s": 0.014, "Sb 5p": 0.35}}, "structure": {"cell": {"a": 10.118, "b": 3.69, "c": 8.374, "beta": 118.66}, "sites": [["Ti", "4i", 0.1465, 0, 0.1845], ["Sb", "4i", 0.1583, 0, 0.5457], ["Sb", "4i", 0.4006, 0, 0.1076]], "relaxed_in": "r²SCAN", "starting_structure": "a calculated one from the Alexandria database"}, "ground_state": {"method": "r²SCAN", "program": "our DFT code", "energy_above_hull_meV_per_atom": 64, "magnetic_order": "none"}, "notes_on_the_results": {"notes": ["Within 1.5 eV of the Fermi level the density of states, per eV and atom and averaged over about 0.1 eV, is highest (1.05) at −0.80 eV. It stays above half of that from −2.78 to +0.28 eV, which reaches beyond those 1.5 eV. Within 1.5 eV of the Fermi level it is lowest (0.21) at +0.75 eV.", "The remaining notes are on the crystal's structure and ground state.", "The crystal lies 64 meV per atom above another structure of this formula, a measured one (COD 8100156) in space group I4/mcm."]}, "run_times": {"this_property": ["Our DFT code, r²SCAN single point with density of states (6 atoms, 11×11×11 k-mesh, 20×20×20 k-mesh for the density of states): 2.9 min on 16 vCPUs (Intel Xeon)."]}}